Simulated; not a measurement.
{"material": "amorphous AlN", "defect": "Cl in place of N", "method": "These results are calculated by density functional theory, in the hybrid HSE06 unless a key names another functional. The film is modelled by 6 periodic cells, with no surface, which were chosen from 12 for a low energy and a wide gap. First the learned potential PET-MAD-S 1.6 quenched them from the melt at about 100 K/ps, with springs to keep hot anions from pairing. r²SCAN then aged each by keeping whichever of over 100 local disturbances lowered it, and r²SCAN+rVV10 relaxed it to zero stress. Plain r²SCAN then relaxed its atoms once more. Each site is a random N atom of a cell. The film only relaxes about the defect, and isn't melted or annealed with it, so an impurity that was there during growth may be bonded otherwise. Our plane-wave PAW DFT code relaxed each charge at fixed volume and spin, first in r²SCAN (500 eV) from distorted starts and from the neighbouring charges' structures, and then in HSE06 (450 eV) from the best of those, at the k-point (¼, ¼, ¼), with Γ too for the band edges. Spin–orbit coupling and zero-point motion are left out. Charged cells have Kumagai and Oba's correction, and vertical levels that of Gake et al., both in our own code, with the film's dielectric constants from perturbation theory in r²SCAN, at Γ in one to three of its cells. A carrier that is trapped away from the defect gets a point charge of its own, even in a neutral cell. With a distant carrier the correction is rough, and can be off by more than the error stated below.", "known_error": "In our tests, mostly on vacancies, H and main-group guests in oxides and nitrides, a site's thermodynamic level in HSE06 moved by 0.05 eV in VASP at the same structures (root mean square), by 0.2 in a cell four times as large, and by 0.2 with 60% more starts, which moved a mean of six sites by 0.1. Most hardly moved, and a few by 1 eV or more. Those starts moved HSE06's vertical levels by 0.4 eV, and formation energies in both HSE06 and r²SCAN by 0.2, apart from two sites in Si₃N₄. Where we compared them, HSE06's gaps of such cells lay from about 1.5 eV under measured ones (SiO₂ and AlN) to about 1 over (Nb₂O₅), so whether a level near an edge is in a real film's gap isn't settled.", "check_against_measurements": "We found no measured level of an identified defect in an amorphous nitride. In HSE06, eleven vertical levels in amorphous oxides were 0.9 eV from measured absorption, photoemission and detrapping energies (root mean square), which misses our bar of 0.6, though an absorption also has the attraction that these leave out. The error in a change was 1.2 eV, against 2.1 for predicting none. HSE06's thermodynamic levels in two silicate glasses failed against redox potentials in melts: under 80% of pairs were in order, and changes were worse than predicting none. A melt compensates each charge and these cells don't, and the errors follow the defect's charge, by about 1 eV for each unit.", "definitions": "A level is the Fermi level at which two relaxed charges are equal in energy, whatever barrier lies between them. A vertical level keeps the atoms of its first charge, and has no attraction between electron and hole. Each method's edges are its own highest filled and lowest empty levels of the same cell with nothing added. They can be tail states, and they and the film's own traps can lie on the miscoordinated atoms that a fast quench leaves. U is the level at which a charge gains an electron less that at which it loses one. It is given only at sites where every carrier is on or beside the defect, so its mean needn't be the difference of the mean levels. A carrier counts as spread if under about half of it lies in a sphere of 15 atoms' volume. So small a cell can't hold a shallow, hydrogen-like state. A state with no unpaired electron is spin-restricted. Each method has its own state of each charge, which is the lowest that it found, except that one with a spread carrier has to be 0.7 eV lower to count, and one with a carrier trapped elsewhere 0.5 eV. Charges that weren't tried can be lower, as the film itself can trap further carriers. A bond is any contact within 0.45 Å of the covalent radii's sum that no third atom bridges at over 80°. But two cations, or two anions, that have two N or O neighbours in common count as bonded only if they share a filled orbital near the gap. Formation energies have the Fermi level at the method's own valence edge, and exchange atoms with Cl₂ molecules and N₂ molecules. They leave out what the glass itself gained, where undoing the defect shows a gain. An atom's spin or share is that in its Voronoi cell. Where a state lists contacts between the film's cations, two that have an N or O neighbour in common appear only if they share a filled orbital near the gap. A real bond can be missing from that list.", "charges_tried": ["+2", "+1", "0", "−1"], "site": "4 of 6", "place_angstrom": [9.78, 2.97, 5.95], "bonds_of_the_N_that_was_there_in_r2scan": "Al at 1.82, Al at 1.89, Al at 1.94, Al at 1.97 Å", "the_host_cells_atoms_by_number_of_bonds_in_r2scan": {"Al": {"3": 1, "4": 46, "5": 7}, "N": {"3": 2, "4": 48, "5": 4}}, "structure_before_relaxing_made_from_the_r2scan_host": {"lattice_angstrom": [[10.64, 0.032, 0.076], [0.032, 10.43, -0.013], [0.077, -0.012, 10.576]], "positions_angstrom": {"Al1": [0.08, 3.07, 1.51], "Al2": [3.07, 3.38, 2.06], "Al3": [7.61, 7.32, 9.14], "Al4": [1.9, 0.42, 2.37], "Al5": [6.91, 9.7, 7.5], "Al6": [1.07, 4.01, 9.24], "Al7": [3.05, 5.89, 10.3], "Al8": [10.5, 1.34, 9.67], "Al9": [6.31, 9.8, 10.33], "Al10": [8.02, 2.43, 0.24], "Al11": [1.27, 5.25, 1.97], "Al12": [1.9, 6.52, 4.48], "Al13": [4.07, 3.33, 9.37], "Al14": [9.0, 4.56, 8.73], "Al15": [5.57, 10.04, 2.49], "Al16": [0.2, 6.33, 6.88], "Al17": [3.34, 9.03, 0.44], "Al18": [6.84, 1.03, 5.59], "Al19": [6.19, 1.98, 8.67], "Al20": [9.83, 1.32, 5.18], "Al21": [0.32, 9.42, 4.92], "Al22": [7.14, 7.57, 1.67], "Al23": [8.48, 9.58, 3.5], "Al24": [8.55, 4.41, 5.58], "Al25": [6.03, 8.56, 4.52], "Al26": [3.07, 5.5, 7.19], "Al27": [9.64, 6.77, 3.81], "Al28": [3.93, 2.73, 6.53], "Al29": [3.9, 0.07, 8.43], "Al30": [5.58, 2.26, 0.91], "Al31": [10.1, 0.77, 2.19], "Al32": [7.27, 4.97, 2.44], "Al33": [9.98, 9.31, 7.76], "Al34": [0.58, 8.18, 1.86], "Al35": [7.62, 2.28, 3.06], "Al36": [5.61, 3.94, 4.78], "Al37": [4.65, 7.67, 8.6], "Al38": [6.13, 4.9, 7.8], "Al39": [1.31, 8.48, 9.44], "Al40": [6.55, 5.11, 10.47], "Al41": [1.56, 1.09, 7.09], "Al42": [4.76, 6.52, 5.56], "Al43": [9.36, 9.02, 0.22], "Al44": [3.12, 8.49, 3.56], "Al45": [0.72, 3.85, 6.39], "Al46": [4.42, 5.67, 2.53], "Al47": [8.21, 7.48, 5.93], "Al48": [4.45, 10.44, 5.56], "Al49": [2.36, 1.4, 10.29], "Al50": [4.65, 2.03, 3.53], "Al51": [9.65, 6.08, 0.57], "Al52": [1.67, 2.32, 4.13], "Al53": [2.36, 8.47, 6.65], "Al54": [8.63, 2.49, 7.47], "N55": [3.01, 5.25, 1.38], "N56": [9.71, 9.47, 2.03], "N57": [10.6, 0.18, 6.51], "N58": [4.95, 9.48, 0.95], "N59": [7.79, 4.22, 7.28], "N60": [4.72, 4.62, 6.38], "N61": [1.64, 5.47, 5.97], "N62": [10.68, 4.83, 8.02], "N63": [0.83, 1.36, 0.94], "N64": [3.75, 7.24, 6.98], "N65": [3.74, 6.7, 3.94], "N66": [1.8, 8.37, 4.89], "N67": [5.96, 6.11, 1.59], "N68": [8.29, 8.37, 7.62], "N69": [3.0, 1.65, 3.05], "N70": [4.53, 3.91, 3.27], "N71": [0.29, 4.58, 0.42], "N72": [6.18, 9.81, 5.86], "N73": [5.14, 1.95, 5.31], "N74": [9.07, 2.22, 1.83], "N75": [2.22, 9.07, 2.0], "N76": [7.67, 8.48, 10.61], "N77": [9.43, 6.05, 5.59], "N78": [1.22, 3.64, 2.88], "N79": [6.49, 6.97, 5.33], "N80": [6.93, 3.66, 1.12], "N81": [2.08, 2.57, 5.98], "N82": [2.85, 4.7, 8.9], "N83": [5.98, 6.44, 8.87], "N84": [4.34, 1.9, 8.16], "N85": [7.38, 3.95, 4.11], "N86": [0.79, 7.99, 7.64], "N87": [1.35, 2.11, 8.81], "N88": [9.18, 2.68, 9.31], "N89": [6.01, 1.41, 2.54], "N90": [8.37, 5.76, 9.91], "N91": [7.35, 1.2, 7.38], "N92": [10.2, 10.01, 9.45], "N93": [0.72, 6.65, 3.0], "N94": [8.64, 6.3, 2.25], "N95": [5.84, 3.79, 9.25], "N96": [2.64, 10.11, 9.72], "N97": [5.47, 9.42, 8.65], "N98": [0.48, 0.73, 3.77], "N99": [3.13, 7.59, 9.82], "N100": [10.71, 7.64, 0.24], "N101": [6.7, 1.21, 10.29], "N102": [3.04, 10.24, 6.79], "N103": [3.68, 2.52, 0.43], "N104": [9.35, 8.5, 4.69], "N105": [8.22, 0.94, 4.32], "N106": [6.93, 8.87, 2.96], "N107": [4.47, 9.58, 3.95], "Cl108": [9.78, 2.97, 5.95]}}, "gap_in_hse06_ev": 3.6, "gap_in_r2scan_ev": 2.86, "levels": [{"charges": "+2/+1", "above_valence_edge_in_hse06_ev": 1.73, "below_conduction_edge_in_hse06_ev": 1.87, "above_valence_edge_in_r2scan_ev": 1.09, "notes_on_hse06": ["Here a carrier lies mainly on the film's atoms beyond the defect's first neighbours at charge +1, in a trap that the film has anyway or that the defect made."]}, {"charges": "+1/0", "above_valence_edge_in_hse06_ev": 1.86, "below_conduction_edge_in_hse06_ev": 1.74, "above_valence_edge_in_r2scan_ev": 1.38, "notes_on_hse06": ["Here a carrier lies mainly on the film's atoms beyond the defect's first neighbours at charge +1, in a trap that the film has anyway or that the defect made."]}, {"charges": "0/−1", "above_valence_edge_in_hse06_ev": 3.74, "below_conduction_edge_in_hse06_ev": -0.14, "above_valence_edge_in_r2scan_ev": 3.09, "notes_on_hse06": ["Here it lies above the conduction edge, so charge −1 is at best metastable.", "Here a carrier lies mainly on the film's atoms beyond the defect's first neighbours at charge −1, in a trap that the film has anyway or that the defect made."]}], "states_in_hse06": [{"charge": "+2", "unpaired_electrons": 0, "lowest_of_the_charges_tried_at_fermi_levels": "below 1.73 eV", "formation_energy_in_hse06_ev": -0.5, "formation_energy_in_r2scan_ev": 0.78, "correction_included_in_hse06_ev": 0.88, "bonds_of_the_added_Cl": "Al at 2.19, Al at 2.27 Å", "unpaired_electrons_tried_in_either_method": [0], "starts": {"HSE06": 1, "r²SCAN": 7}, "largest_force_ev_per_angstrom": 0.022, "relaxed_positions_of_atoms_that_moved_over_0.15_angstrom": {"Al19": [6.06, 1.91, 8.74], "Al20": [9.78, 1.09, 5.09], "Al24": [7.89, 5.15, 5.53], "Al36": [5.49, 3.85, 4.74], "Al45": [1.01, 3.95, 6.5], "Al47": [8.31, 7.71, 5.96], "Al54": [8.33, 2.58, 7.62], "N77": [9.42, 6.2, 5.63], "N79": [6.65, 6.84, 5.38], "N85": [7.24, 4.05, 4.11], "Cl108": [9.84, 3.25, 5.43]}}, {"charge": "+1", "unpaired_electrons": 1, "carriers": "some trapped elsewhere in the film", "lowest_of_the_charges_tried_at_fermi_levels": "above 1.73 eV and below 1.86 eV", "formation_energy_in_hse06_ev": 1.23, "formation_energy_in_r2scan_ev": 1.87, "correction_included_in_hse06_ev": 0.3, "bonds_of_the_added_Cl": "Al at 2.25, Al at 2.30, Al at 2.65 Å", "shortest_new_or_shortened_unbridged_contacts_between_the_films_cations": ["Al20–Al54 at 2.85 Å"], "atoms_with_most_spin": [{"atom": "Al54", "spin": 0.4, "from_the_added_atom_angstrom": 3.2, "bonds": "N at 1.80, N at 1.91, N at 1.96, Al at 2.85 Å"}, {"atom": "Al20", "spin": 0.17, "from_the_added_atom_angstrom": 2.3, "bonds": "N at 1.85, N at 1.89, N at 2.00, Cl at 2.30, Al at 2.85 Å"}], "other_minima": [{"uncorrected_energy_over_this_in_hse06_ev": 1.22, "unpaired_electrons": 1}], "unpaired_electrons_tried_in_either_method": [1], "starts": {"HSE06": 3, "r²SCAN": 13}, "largest_force_ev_per_angstrom": 0.008, "relaxed_positions_of_atoms_that_moved_over_0.15_angstrom": {"Al24": [7.95, 5.08, 5.55], "Al45": [0.93, 3.96, 6.4], "Al47": [8.29, 7.7, 5.96], "Al54": [8.49, 2.42, 7.53], "N77": [9.4, 6.21, 5.64], "N79": [6.63, 6.84, 5.37], "N85": [7.23, 4.05, 4.11], "N91": [7.19, 1.18, 7.43], "Cl108": [10.04, 3.52, 4.9]}}, {"charge": "0", "unpaired_electrons": 0, "carriers": "on or beside the defect", "lowest_of_the_charges_tried_at_fermi_levels": "above 1.86 eV", "formation_energy_in_hse06_ev": 3.09, "formation_energy_in_r2scan_ev": 3.25, "bonds_of_the_added_Cl": "Al at 2.28, Al at 2.38, Al at 2.52, Al at 2.68 Å", "shortest_new_or_shortened_unbridged_contacts_between_the_films_cations": ["Al20–Al54 at 2.56 Å"], "unpaired_electrons_tried_in_either_method": [0, 2], "starts": {"HSE06": 1, "r²SCAN": 19}, "largest_force_ev_per_angstrom": 0.02, "relaxed_positions_of_atoms_that_moved_over_0.15_angstrom": {"Al20": [9.76, 1.33, 5.44], "Al24": [8.18, 4.82, 5.56], "Al47": [8.23, 7.65, 5.95], "N77": [9.38, 6.21, 5.66], "N78": [1.34, 3.59, 2.73], "N85": [7.24, 4.03, 4.11], "Cl108": [10.07, 3.7, 4.64]}}, {"charge": "−1", "unpaired_electrons": 1, "carriers": "some trapped elsewhere in the film", "formation_energy_in_hse06_ev": 6.84, "formation_energy_in_r2scan_ev": 6.34, "correction_included_in_hse06_ev": 0.05, "bonds_of_the_added_Cl": "Al at 2.25, Al at 2.46, Al at 2.66, Al at 2.67 Å", "shortest_new_or_shortened_unbridged_contacts_between_the_films_cations": ["Al36–Al42 at 2.53 Å", "Al20–Al54 at 2.54 Å"], "atoms_with_most_spin": [{"atom": "Al36", "spin": 0.29, "from_the_added_atom_angstrom": 4.6, "bonds": "N at 1.83, N at 1.89, N at 2.04, Al at 2.52 Å"}, {"atom": "Al42", "spin": 0.2, "from_the_added_atom_angstrom": 6.0, "bonds": "N at 1.90, N at 1.94, N at 1.96, N at 2.21, Al at 2.52 Å"}, {"atom": "N60", "spin": 0.1, "from_the_added_atom_angstrom": 5.6, "bonds": "Al at 1.95, Al at 1.95, Al at 1.99, Al at 2.04, Al at 2.21 Å"}], "other_minima": [{"uncorrected_energy_over_this_in_hse06_ev": 0.73, "unpaired_electrons": 1}], "unpaired_electrons_tried_in_either_method": [1], "starts": {"HSE06": 4, "r²SCAN": 18}, "largest_force_ev_per_angstrom": 0.021, "relaxed_positions_of_atoms_that_moved_over_0.15_angstrom": {"Al20": [9.73, 1.36, 5.47], "Al24": [7.97, 5.06, 5.55], "Al36": [5.46, 4.12, 4.67], "Al42": [4.84, 6.44, 5.46], "Al47": [8.31, 7.73, 5.97], "N60": [4.64, 4.5, 6.5], "N77": [9.41, 6.23, 5.67], "N78": [1.34, 3.59, 2.72], "N79": [6.68, 6.92, 5.39], "N91": [7.2, 1.2, 7.46], "Cl108": [10.07, 3.67, 4.69]}}]}